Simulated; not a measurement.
{"material": "amorphous Sr₀.₇Hf₀.₃O₁.₃ on Si", "family": "amorphous insulators on silicon, germanium and other cubic channels", "design": {"channel": "Si", "host": "Sr", "guest": "Hf", "share": 0.3, "nitrogen": 0}, "what": "one cell of amorphous Sr₀.₇Hf₀.₃O₁.₃", "formula": "Hf13Sr30O56", "method": "Quenched from the melt with the learned potential PET-MAD, which also gave the vibrations, and relaxed with its cell in r²SCAN (our DFT code). The gap with vibrations is from one snapshot, so its difference from the gap at rest is noisy. A gap is at Γ. It passes over one filled level for every 20 anions, and up to as many empty ones that are spread over fewer than ten atoms. Our DFT code is version 0.2.0, and VASP is version 6.6.1, in our patched build r10. PET-MAD gives forces in two ways, as the gradient of its energy and by a quicker direct prediction, which needn't agree with it. This cell was quenched with the gradient, and the glasses in the method's own check against measurements with the direct forces. The optical permittivity is from r²SCAN in VASP.", "check_against_measurements": {"summary": "This method failed its check, against internal photoemission from one group on 12 channels and photoemission from seven groups on silicon. Between channels, a change in the insulator's conduction edge over the channel's valence edge was 0.68 eV off (root mean square), where 0.5 was allowed and predicting no change gives 0.70. A change of insulator was 0.69 eV off for electrons, against 0.64, and 0.87 for holes, against 0.92. Without silica, both were about twice as far off as predicting no change. Against internal photoemission, the conduction edges of insulators other than silica lay 0.5 eV too low on silicon, on average, and 0.5 eV too high on germanium. Barriers for holes were 0.7 eV too high on average, and Al₂O₃'s and HfO₂'s on silicon 0.9 to 2.3 eV too high. Nine of the alloy channels weren't compared, SiGe among them. The channel's gap, which the barrier for electrons subtracts, is unchecked, as are the density, the permittivity and the bonds.", "properties": {}}, "caveats": ["By our own rule, a cell is partly crystallised if its cations' strongest Bragg peak is over half a perfect crystal's. Glassy ones have 0.15 to 0.4 of it, and some lie between.", "The hybrid's gaps of these glasses can miss those of real films by about 2 eV either way. Silica's is 9.9 eV against a measured 8.9 (Afanas'ev and Stesmans, 2000)."], "quench_ps": 13.8, "partly_crystallised": false, "density_g_cm3": 5.504, "optical_permittivity_zz": 3.272, "gap_ev": {"r2scan": 3.113, "hse06": 4.045, "dielectric_dependent_pbe0": 5.252, "dielectric_dependent_pbe0_with_vibrations": 4.902}, "cations": {"Hf": {"anions_around": 5.077, "median_bond_angstrom": 2.036}, "Sr": {"anions_around": 5.733, "median_bond_angstrom": 2.546}}, "largest_force_left_ev_angstrom": 0.036, "structure_from_learned_potential": {"lattice_angstrom": [[12.088, 0.0, 0.0], [0.0, 12.088, 0.0], [0.0, 0.0, 12.088]], "sites_fractional": [["O", 0.6851, 0.4176, 0.3591], ["Hf", 0.4819, 0.1965, 0.6293], ["Sr", 0.0867, 0.8242, 0.3556], ["Hf", 0.9986, 0.0803, 0.2807], ["O", 0.9926, 0.8169, 0.5407], ["O", 0.7522, 0.0326, 0.4486], ["Sr", 0.7829, 0.1217, 0.0928], ["Hf", 0.9534, 0.5892, 0.1583], ["Hf", 0.8134, 0.4743, 0.6715], ["Sr", 0.708, 0.2355, 0.4377], ["O", 0.3906, 0.2454, 0.2243], ["O", 0.9324, 0.4941, 0.7946], ["Sr", 0.2619, 0.3755, 0.61], ["Sr", 0.125, 0.4169, 0.89], ["O", 0.9179, 0.9376, 0.272], ["O", 0.7692, 0.0562, 0.888], ["O", 0.2498, 0.7301, 0.4122], ["O", 0.4889, 0.3204, 0.7324], ["Sr", 0.4482, 0.7436, 0.4418], ["O", 0.2018, 0.0505, 0.8876], ["Sr", 0.5692, 0.4436, 0.8871], ["Hf", 0.4192, 0.9192, 0.673], ["O", 0.3348, 0.1903, 0.553], ["O", 0.7273, 0.4748, 0.0144], ["O", 0.5795, 0.7548, 0.2631], ["Sr", 0.1798, 0.1172, 0.6805], ["O", 0.9617, 0.9033, 0.9083], ["Sr", 0.2508, 0.6552, 0.1027], ["O", 0.5097, 0.5548, 0.4666], ["Sr", 0.7672, 0.3855, 0.1978], ["O", 0.4074, 0.7579, 0.6471], ["O", 0.0049, 0.459, 0.2602], ["Sr", 0.9807, 0.3437, 0.4363], ["O", 0.8299, 0.343, 0.5804], ["Sr", 0.6112, 0.7209, 0.7697], ["O", 0.8365, 0.7382, 0.7593], ["O", 0.4163, 0.0104, 0.2526], ["Sr", 0.176, 0.5489, 0.3485], ["O", 0.751, 0.3739, 0.8007], ["Sr", 0.0113, 0.8671, 0.0964], ["O", 0.0783, 0.6893, 0.2077], ["Sr", 0.0081, 0.1059, 0.9044], ["Sr", 0.4754, 0.8586, 0.1403], ["O", 0.8057, 0.9325, 0.6662], ["Sr", 0.5645, 0.9997, 0.8993], ["O", 0.2666, 0.9477, 0.6054], ["Hf", 0.5085, 0.1225, 0.172], ["O", 0.24, 0.8576, 0.0542], ["O", 0.4962, 0.9537, 0.5204], ["Hf", 0.8491, 0.7626, 0.5973], ["O", 0.6378, 0.1317, 0.6137], ["O", 0.3163, 0.4909, 0.2094], ["Sr", 0.698, 0.6752, 0.0575], ["O", 0.1304, 0.4426, 0.4953], ["O", 0.5888, 0.9118, 0.7175], ["O", 0.8054, 0.5977, 0.2226], ["O", 0.2021, 0.2865, 0.048], ["O", 0.6233, 0.998, 0.1377], ["O", 0.4313, 0.0835, 0.7442], ["Hf", 0.3307, 0.3553, 0.1196], ["O", 0.4373, 0.1003, 0.0274], ["O", 0.8457, 0.6005, 0.5601], ["O", 0.9082, 0.7047, 0.0433], ["O", 0.3962, 0.8747, 0.8487], ["O", 0.7126, 0.8026, 0.5067], ["Sr", 0.7205, 0.8995, 0.3038], ["Sr", 0.0054, 0.6812, 0.8702], ["Sr", 0.9428, 0.0216, 0.5492], ["Sr", 0.024, 0.3071, 0.1324], ["O", 0.0313, 0.0908, 0.1134], ["Hf", 0.5204, 0.4664, 0.6042], ["Sr", 0.3518, 0.6481, 0.8206], ["O", 0.4291, 0.3669, 0.998], ["Hf", 0.6601, 0.9659, 0.5716], ["O", 0.526, 0.6351, 0.9243], ["Hf", 0.2422, 0.8939, 0.8938], ["O", 0.0358, 0.147, 0.4286], ["Hf", 0.8144, 0.9025, 0.8391], ["Sr", 0.3099, 0.042, 0.4202], ["O", 0.1697, 0.7836, 0.801], ["Sr", 0.4938, 0.4009, 0.3329], ["O", 0.6358, 0.2259, 0.2023], ["O", 0.8899, 0.2137, 0.2545], ["O", 0.5233, 0.3223, 0.5131], ["O", 0.1511, 0.0012, 0.2895], ["O", 0.8906, 0.2678, 0.9777], ["O", 0.1986, 0.5866, 0.9366], ["Sr", 0.1949, 0.7632, 0.6033], ["O", 0.2032, 0.2896, 0.7719], ["O", 0.652, 0.5317, 0.6803], ["O", 0.9794, 0.1193, 0.7109], ["Sr", 0.7035, 0.6075, 0.394], ["Sr", 0.2411, 0.0659, 0.1201], ["Hf", 0.8501, 0.4175, 0.9279], ["O", 0.9753, 0.4781, 0.0298], ["Sr", 0.3515, 0.2167, 0.8801], ["O", 0.3872, 0.5163, 0.677], ["O", 0.6938, 0.8336, 0.9241], ["Sr", 0.7945, 0.1907, 0.7347]]}, "structure_after_r2scan": {"lattice_angstrom": [[11.928, 0.108, -0.262], [0.108, 12.164, -0.152], [-0.262, -0.152, 12.161]], "sites_fractional": [["O", 0.6919, 0.4167, 0.3598], ["Hf", 0.4807, 0.1998, 0.6288], ["Sr", 0.0861, 0.8238, 0.3576], ["Hf", 0.0046, 0.0815, 0.284], ["O", 0.9885, 0.8099, 0.5366], ["O", 0.7467, 0.0276, 0.4503], ["Sr", 0.7886, 0.1177, 0.0967], ["Hf", 0.9551, 0.5896, 0.1584], ["Hf", 0.8108, 0.4737, 0.6734], ["Sr", 0.7061, 0.2338, 0.4388], ["O", 0.3931, 0.2466, 0.221], ["O", 0.9317, 0.4927, 0.7987], ["Sr", 0.2589, 0.375, 0.6119], ["Sr", 0.1238, 0.4165, 0.8885], ["O", 0.9169, 0.945, 0.2697], ["O", 0.7726, 0.0558, 0.8884], ["O", 0.2518, 0.7295, 0.4135], ["O", 0.4835, 0.3277, 0.7278], ["Sr", 0.4522, 0.745, 0.4437], ["O", 0.1994, 0.0514, 0.8841], ["Sr", 0.5649, 0.4457, 0.8866], ["Hf", 0.4189, 0.9228, 0.6751], ["O", 0.3313, 0.1901, 0.5511], ["O", 0.729, 0.478, 0.0169], ["O", 0.5747, 0.754, 0.2577], ["Sr", 0.1712, 0.121, 0.6722], ["O", 0.9652, 0.9002, 0.9096], ["Sr", 0.256, 0.6542, 0.1057], ["O", 0.5083, 0.5536, 0.4653], ["Sr", 0.7705, 0.3847, 0.1989], ["O", 0.4134, 0.7611, 0.6506], ["O", 0.004, 0.4596, 0.2598], ["Sr", 0.9757, 0.3475, 0.4354], ["O", 0.8288, 0.3418, 0.5828], ["Sr", 0.6076, 0.7217, 0.7703], ["O", 0.8359, 0.7387, 0.7583], ["O", 0.4212, 0.0146, 0.2537], ["Sr", 0.1795, 0.5467, 0.3503], ["O", 0.7475, 0.3769, 0.7999], ["Sr", 0.0143, 0.8661, 0.0986], ["O", 0.0832, 0.6873, 0.2094], ["Sr", 0.0041, 0.1025, 0.9053], ["Sr", 0.4703, 0.8621, 0.1347], ["O", 0.8081, 0.9295, 0.6647], ["Sr", 0.5682, 0.9999, 0.9042], ["O", 0.2621, 0.9468, 0.6066], ["Hf", 0.5124, 0.1211, 0.1741], ["O", 0.2437, 0.8586, 0.0494], ["O", 0.4897, 0.9503, 0.5219], ["Hf", 0.8468, 0.7604, 0.5972], ["O", 0.6366, 0.1308, 0.6119], ["O", 0.3169, 0.4881, 0.2071], ["Sr", 0.696, 0.6794, 0.0587], ["O", 0.1263, 0.4492, 0.4957], ["O", 0.5939, 0.9142, 0.719], ["O", 0.8089, 0.6067, 0.2252], ["O", 0.2025, 0.2843, 0.0419], ["O", 0.6265, 0.9958, 0.1363], ["O", 0.4364, 0.0885, 0.7429], ["Hf", 0.3335, 0.3538, 0.1148], ["O", 0.4354, 0.0978, 0.0296], ["O", 0.8394, 0.5974, 0.5643], ["O", 0.9097, 0.7027, 0.0429], ["O", 0.3958, 0.882, 0.8485], ["O", 0.7061, 0.8001, 0.505], ["Sr", 0.7198, 0.8958, 0.3024], ["Sr", 0.0079, 0.6809, 0.8715], ["Sr", 0.9383, 0.0169, 0.548], ["Sr", 0.0282, 0.3063, 0.1329], ["O", 0.0307, 0.0922, 0.1157], ["Hf", 0.5151, 0.4687, 0.6024], ["Sr", 0.348, 0.6502, 0.8206], ["O", 0.4331, 0.3631, 0.9978], ["Hf", 0.6572, 0.9642, 0.5717], ["O", 0.5252, 0.6385, 0.9243], ["Hf", 0.24, 0.8959, 0.8907], ["O", 0.042, 0.1397, 0.4373], ["Hf", 0.814, 0.9005, 0.8373], ["Sr", 0.3124, 0.037, 0.4216], ["O", 0.1709, 0.7806, 0.7978], ["Sr", 0.4965, 0.4008, 0.3327], ["O", 0.6413, 0.223, 0.2071], ["O", 0.8991, 0.2186, 0.2583], ["O", 0.5221, 0.3225, 0.5122], ["O", 0.1547, 0.9951, 0.2856], ["O", 0.886, 0.2691, 0.9804], ["O", 0.2019, 0.5854, 0.9366], ["Sr", 0.1991, 0.7583, 0.6022], ["O", 0.2014, 0.2904, 0.7682], ["O", 0.6474, 0.5337, 0.6823], ["O", 0.9746, 0.1181, 0.7118], ["Sr", 0.7029, 0.6077, 0.391], ["Sr", 0.2424, 0.0674, 0.1204], ["Hf", 0.8492, 0.4184, 0.93], ["O", 0.9806, 0.4767, 0.031], ["Sr", 0.3488, 0.2117, 0.8792], ["O", 0.3807, 0.5239, 0.6699], ["O", 0.6982, 0.8354, 0.9246], ["Sr", 0.7911, 0.1923, 0.7378]]}, "run_times": ["r²SCAN and HSE06 on the channel's crystal in our DFT code (8 atoms): 26 s on 16 vCPUs (Intel Xeon).", "melt and quench of the insulator on the channel with PET-MAD, 10 runs (212 atoms): 420 to 1,665 s each on 16 vCPUs (AMD EPYC, Intel Xeon).", "r²SCAN relaxation of the stack in our DFT code, 10 runs (212 atoms): 144 to 443 s each on 16 vCPUs (AMD EPYC, Intel Xeon).", "melt, quench and vibrations of the glass with PET-MAD, on its energy's gradient, 6 runs (99 atoms): 1,680 to 2,573 s each on 4 vCPUs (Intel Xeon).", "r²SCAN relaxation of the glass in our DFT code, 6 runs (99 atoms): 107 to 550 s each on 16 vCPUs (AMD EPYC).", "levels of the glass in our DFT code, once with HSE06 and twice with dielectric-dependent PBE0, 6 runs (99 atoms): 433 to 685 s each on 16 vCPUs (AMD EPYC, Intel Xeon)."]}